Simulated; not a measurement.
{"formula": "YbS", "space_group": "Fm-3m", "property": "a first look at the phonon spectrum and its stability", "method": {"name": "harmonic phonons in a learned potential, starting from the crystal as relaxed in r²SCAN", "program": "the learned potential PET-OMat", "settings": {"potential": "PET-OMat"}, "run_in": "PET-OMat", "by_quantity": ["standard entropy: PET-OMat, harmonic, on a structure that the potential relaxed and DFT didn't, at 298 K", "heat capacity: PET-OMat, harmonic, at constant volume, on a structure that the potential relaxed and DFT didn't, at 298 K", "highest phonon at Γ without LO–TO splitting: PET-OMat, harmonic, on a structure that the potential relaxed and DFT didn't"], "in_general": "The potential, and not DFT, relaxes the crystal. Force constants come from moving each atom in a supercell. A potential has no electric fields or spins, so the LO–TO splitting is missing. In PET-MAD, 14 of 217 non-magnetic crystals known at room temperature have imaginary modes, and nine in ten of the stable ones' entropies lie within 8% of measured ones (CRC Handbook; Robie and Hemingway, 1995). The potential gives the forces, and no DFT is run. Our own scripts relax the crystal, and find the force constants and frequencies at the calculated wavevectors. phonopy interpolates, and the scripts sum over its modes."}, "notes": ["Dispersion: every mode's frequency in cm⁻¹ along three lines from Γ, in the reciprocal axes of the conventional cell, up to the wave that doubles the primitive cell. A point with * is interpolated."], "values": {"has_no_imaginary_phonon_by_a_learned_potential": true, "lowest_optical_phonon_at_Γ_(negative_if_imaginary)_by_a_learned_potential_in_cm⁻¹": 270, "highest_phonon_at_Γ_without_the_LO_shift_by_a_learned_potential_in_cm⁻¹": 270, "lowest_phonon_among_the_waves_that_double_the_cell_(negative_if_imaginary)_by_a_learned_potential_in_cm⁻¹": 73, "most_imaginary_phonon_(negative_or_0_if_there_is_none)_by_a_learned_potential_in_cm⁻¹": 0, "top_of_the_phonon_spectrum_by_a_learned_potential_in_cm⁻¹": 298, "mean_phonon_frequency_by_a_learned_potential_in_cm⁻¹": 184, "ratio_of_the_lowest_phonon_gap's_upper_edge_to_its_lower_(1_if_there_is_no_gap)_by_a_learned_potential": 2.54, "zero-point_energy_by_a_learned_potential_in_meV_per_atom": 34.2, "vibrational_entropy_at_298_K_by_a_learned_potential_in_J/(K·mol_of_atoms)": 33.2, "harmonic_heat_capacity_at_298_K_by_a_learned_potential_in_J/(K·mol_of_atoms)": 23.0}, "structure": {"cell": {"a": 5.558}, "sites": [["Yb", "4a", 0, 0, 0], ["S", "4b", 0.5, 0.5, 0.5]], "relaxed_in": "r²SCAN", "starting_structure": "a measured one from the Crystallography Open Database"}, "notes_on_the_results": {"notes": ["Harmonic phonons in the learned potential PET-OMat, which learned PBE, from moving each atom in a supercell at least 18 Å across. The potential itself relaxed the crystal, to 19.66 Å³ per atom (8% less than in r²SCAN), and every value here is for that structure, which DFT didn't relax. PET-OMat learned Yb at one fixed valence.", "Structure as PET-OMat, and not DFT, relaxed it: {\"group\": \"Fm-3m\", \"cell\": {\"a\": 5.398}, \"sites\": [[\"Yb\", \"4a\", 0, 0, 0], [\"S\", \"4b\", 0.5, 0.5, 0.5]]} Neighbours: Yb has 6 S at 2.70 Å [YbS₆ octahedron]. S has 6 Yb at 2.70 Å. The shortest Yb–Yb distance is 3.82 Å.", "Stability: no mode is imaginary at the wavevectors that were calculated, and the interpolation finds none between them, though it can miss a weak instability to a uniform strain.", "At Γ the optical modes are at 270 (×3) cm⁻¹. The whole spectrum's top is 298 cm⁻¹.", "On the zone's boundary, where a wave doubles the cell, the lowest mode at each point is 73 cm⁻¹ at X and 92 cm⁻¹ at L. The softest has 87% of its kinetic energy on Yb and 13% on S, and moves the atoms mostly across the wavevector. Yb moves furthest.", "Branches, with each element's share of their kinetic energy: 3 from 0 to 105 cm⁻¹ (93% Yb); 3 from 267 to 298 cm⁻¹ (93% S). The gap between them is 162 cm⁻¹ wide, and the frequency of its upper edge is 2.54 times that of its lower edge.", "The mean frequency is 184 cm⁻¹. By element it is 101 for Yb and 266 for S. At 298 K the root-mean-square displacement along one axis is 0.082 Å for Yb and 0.084 Å for S.", "The zero-point energy is 34.2 meV per atom, and the vibrational free energy, with it, is −19 meV per atom at 298 K, −152 at 600 K and −387 at 1000 K. At 298 K the entropy is 33.2 and the heat capacity at constant volume 23.0 J/(K·mol of atoms), which is 92% of 3R. These leave out anharmonicity, thermal expansion and any part of the electrons or spins.", "Along (ζ, 0, 0), ζ = 0: 0 (×3), 270 (×3); ζ = 1/4*: 21 (×2), 73, 269 (×2), 282; ζ = 1/2: 52 (×2), 100, 269 (×2), 290; ζ = 3/4*: 70 (×2), 98, 274 (×2), 288; ζ = 1: 73 (×2), 102, 276 (×2), 280.", "Along (ζ, ζ, 0), ζ = 0: as above; ζ = 1/4: 34, 70, 84, 268, 274, 282; ζ = 1/2: 77, 100, 101, 269, 277, 288; ζ = 3/4: 91, 96, 99, 277, 280, 284; ζ = 1: 73 (×2), 102, 276 (×2), 280.", "Along (ζ, ζ, ζ), ζ = 0: as above; ζ = 1/8*: 39 (×2), 51, 272 (×2), 276; ζ = 1/4*: 74 (×2), 95, 273 (×2), 283; ζ = 3/8*: 97 (×2), 103, 273 (×2), 291; ζ = 1/2: 92, 105 (×2), 274 (×2), 298."]}, "run_times": {"this_calculation": ["The learned potential PET-OMat, relaxation, and finite-displacement phonons in a supercell (256 atoms, 12 displacements): 14 s on 4 vCPUs (AMD EPYC).", "phonopy, phonon spectrum and thermal properties from given force constants (2 atoms): 1 s on 4 vCPUs (Intel Xeon).", "phonopy, phonon dispersion from given force constants (2 atoms): 1 s on 4 vCPUs (Intel Xeon).", "Together these used 64 vCPU-seconds."]}}